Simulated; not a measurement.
{"formula": "SrGeO3", "space_group": "C2/c", "property": "refractive index and optical absorption", "method": {"name": "r²SCAN by independent particles, moved to HSE06's gap, without excitons, local fields, phonons or spin–orbit coupling", "program": "dft", "known_error": "In our tests on 54 crystals with direct gaps over 1.2 eV, it missed the refractive index measured below the gap by 3% on average, while Abbe numbers were about a quarter too high, and absorption near the edge was often only half the measured."}, "notes": ["The remaining notes are on the crystal's structure and ground state.", "A crystal with this formula and space group has been made, but this one began from another, predicted structure, and needn't have the same arrangement of atoms.", "The gap in r²SCAN is typically 20 to 30% too narrow, by our tests."], "caution": "The crystal's structure or ground state is in some doubt; see the notes after the results.", "values": {"refractive_index_at_long_wavelengths": 1.72, "electronic_permittivity": 2.97, "refractive_index_at_589_nm": 1.75, "refractive_index_at_589_nm_by_polarisation": {"at 30° from c": 1.73, "along b": 1.75, "at 40° from a": 1.76}, "birefringence_at_long_wavelengths": 0.039, "birefringence_at_589_nm": 0.039, "abbe_number": 48, "onset_of_direct_absorption_at_1_per_μm_eV": 5.26, "onset_above_band_gap_eV": 0.39, "onset_of_direct_absorption_at_10_per_μm_eV": 6.19, "direct_absorption_at_589_nm_per_μm": 0, "efficiency_of_an_ideal_solar_cell_0.5_μm_thick_by_direct_absorption_percent": 0.0}, "structure": {"cell": {"a": 10.736, "b": 10.325, "c": 5.53, "beta": 100.53}, "sites": [["Sr", "4e", 0, 0.1006, 0.25], ["Sr", "4e", 0, 0.6793, 0.25], ["Ge", "8f", 0.2153, 0.4084, 0.2611], ["O", "8f", 0.122, 0.1009, 0.6764], ["O", "8f", 0.1314, 0.2732, 0.1574], ["O", "8f", 0.1552, 0.4699, 0.5265]], "relaxed_in": "r²SCAN", "starting_structure": "a calculated one from the Alexandria database"}, "ground_state": {"method": "r²SCAN", "program": "dft", "energy_above_hull_meV_per_atom": 49, "magnetic_order": "none"}, "notes_on_the_results": {"notes": ["Every transition is moved up by 1.11 eV, which makes the least direct gap 4.95 eV, as in HSE06. The band gap in HSE06 is 4.86 eV, and without phonons nothing is absorbed between the two.", "The transition across r²SCAN's least direct gap, at Γ, is weak: its Kane energy 2|p|²/m is 0.67 eV, as a mean over polarisations. The first transition at that point whose mean Kane energy is 1 eV or more lies 0.53 eV higher.", "Direct absorption that is under 1 per μm, but can still matter in a thick piece, begins at the least direct gap of 4.95 eV.", "Some polarisation reaches 1 per μm at 4.98 eV, and at 5.46 eV all of them do, a spread of 0.48 eV. The first polarisation lies at 38° from a and the last along b, 90° apart.", "Up to 12 eV, the mean ε₂, smoothed, has a peak of 2.8 at 9.6 eV.", "The onsets share the error of HSE06's gap. In our tests on crystals other than halides to which it gave 4 to 6 eV, HSE06 missed 14 measured band gaps by 0.4 eV on average, nearly always too narrow, and 28 edges of absorption by as much, either way.", "The remaining notes are on the crystal's structure and ground state.", "The crystal lies 49 meV per atom above another structure of this formula, a measured one (COD 1530475) in space group P-1."]}, "run_times": {"this_property": ["HSE06 single point with band energies (20 atoms, 24 k-points, bands at 3 k-points): 36 s on 16 vCPUs (AMD EPYC).", "r²SCAN single point with independent-particle optics, 2 runs (20 atoms, 64 k-points): 27 s (1 k-point for the optics, 56 empty bands) and 12 min (84 empty bands) on 4 vCPUs (AMD EPYC).", "Together these used 57 vCPU-minutes."]}}